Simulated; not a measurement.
{"material": "amorphous SiO₂/largely crystalline HfO₂ with an oxide layer of 75% Ba and 25% Eu", "family": "dipole layers between amorphous silica and largely crystalline hafnia", "design": {"dopant": "Eu", "codopant": "Ba", "share": 75}, "added_cations_1e14_per_cm2": {"Ba": 5.44, "Eu": 1.81}, "method": "Learned potentials made this structure. NEP89 quenched the two films, and PET-MAD relaxed them, and then, with every mass set to 25 u, melted the middle of the stack at 5000 K, held it at 3200 K for 4.5 ps, cooled it to 1400 K in 9 ps and then to 100 K, and relaxed it. r²SCAN in VASP at 420 eV (PAW, Γ point, dipole correction) then relaxed it for up to 12 steps, towards 0.12 eV/Å. Atoms tagged 0 stayed where the potentials put them, and those tagged 2 moved as one body. A threshold shift is the vacuum step of a blank, which is the same stack with a layer of HfO₂, less this stack's. The learned potential is poor for open 4f shells, so it melted Y in place of Eu, and only the DFT relaxation tells the two apart. There Eu is trivalent, with its 4f electrons held in the core, so their levels are left out of the gap. Our DFT code has no PAW file of Eu, Gd or Yb with 4f in the core, so VASP calculated these cells. The undoped ones are our DFT code's.", "check_against_measurements": "This method missed its check: for six elements, differences between mean shifts were 0.32 V off, where 0.25 was allowed and predicting no change gives 0.44. That supports a large change's direction, and not its size. The other quantities are unchecked. No measured shift was compared for Ba. No measured shift was compared for Eu.", "limits": "There is no silicon channel, gate metal or fixed charge, and the layer was put at the interface by hand. The potentials have no explicit long-range electrostatics. PET-MAD's energies favour large dipoles more than r²SCAN's do, so it probably exaggerates differences between layers. The slab's free faces can set its gap. The melt's height is fixed by an assumed volume for each oxide, which the added thickness mostly repeats.", "note": "This is one small glass. Its step scatters from glass to glass by 0.6 to 1.2 V, depending on the layer, so only the mean of many is a prediction. A state's shares are of its weight inside VASP's PAW spheres, and another division would give other shares.", "zero_of_the_shifts": "The blank only adds HfO₂ to HfO₂, which should shift nothing, yet its vacuum step lies 0.26 ± 0.05 V from that of the stack with no layer, for an unknown cause. So the zero of these shifts is unsure by about that much, and those from the blank were mostly more negative than the measured ones.", "threshold_shift_of_all_cells_V": {"mean": -1.198, "standard_error": 0.086, "cells": 127, "mean_from_the_stack_with_no_layer": -0.934}, "r2SCAN": {"vacuum_step_hafnia_less_silica_eV": -1.732, "slab_gap_eV": 3.277, "highest_filled_state_shares": {"Si": 0.0, "O": 0.75, "Hf": 0.01, "Ba": 0.01, "Eu": 0.22}, "lowest_empty_state_shares": {"Si": 0.0, "O": 0.14, "Hf": 0.86, "Ba": 0.0, "Eu": 0.0}, "threshold_shift_V": 0.259, "largest_force_left_eV_per_angstrom": 0.301, "dopants": {"Ba": {"effective_coordination_number": 4.94, "oxygen_bond_angstrom": 2.688, "share_of_its_oxygens_on_Si": 0.54, "share_of_its_oxygens_on_Hf": 0.46}, "Eu": {"effective_coordination_number": 4.15, "oxygen_bond_angstrom": 2.243, "share_of_its_oxygens_on_Si": 0.89, "share_of_its_oxygens_on_Hf": 0.0}}, "Si_O_Si_bridges": 42, "oxygens_on_one_Si": 12, "O_O_bonds": 0}, "structure_from_the_learned_potentials": {"cell_angstrom": [10.5, 10.5, 30.0], "elements": "Si Si O O O O O Si O O Si O O O Si O O O Si O O Si Si O O O O Si O O O O Si O Si O Si O Si O O O O O Si O Si Si Si O O Si Si O O O O O O Si O O O O O Si O Si Si O Si O O O O Hf O Hf Hf Hf O O O O O O Hf Hf Hf O O O Hf Hf Hf O O O O O Hf O O O O Hf Hf O O Hf O Hf O O O Hf Hf O O O Hf Hf O O Hf O Hf Hf O Hf O Hf O O O O O O O O O O O O O O Ba O O O Ba O Ba Ba O O Eu Eu Ba Ba O", "tags": "00011101010000001100100100011011000111101101111110000000010110110001011022212212211211211212211211212222111122221212121212111122212211111111222211111111111111111", "positions_angstrom": [[7.484, 8.54, 6.441], [7.099, 0.85, 6.43], [1.597, 6.34, 6.099], [5.722, 0.355, 12.293], [5.309, 4.466, 12.336], [8.244, 0.313, 11.759], [4.735, 9.194, 9.108], [4.283, 7.88, 11.666], [6.748, 2.186, 5.563], [0.28, 0.628, 11.301], [2.865, 2.581, 6.566], [6.34, 3.605, 7.674], [8.898, 7.745, 6.488], [1.711, 3.65, 6.129], [1.023, 4.974, 6.74], [5.766, 0.5, 7.329], [2.831, 4.006, 12.996], [1.159, 7.193, 14.54], [5.43, 6.338, 6.205], [4.28, 2.982, 5.926], [6.912, 2.521, 11.382], [6.027, 9.98, 8.58], [9.657, 0.68, 8.26], [9.902, 3.034, 11.686], [5.428, 6.012, 7.82], [2.886, 7.628, 8.056], [1.308, 4.886, 8.342], [8.123, 5.418, 15.595], [3.557, 4.354, 10.359], [9.919, 5.189, 6.549], [5.848, 7.634, 11.461], [7.91, 4.87, 12.035], [6.574, 5.019, 8.457], [10.076, 2.051, 9.054], [5.82, 3.424, 6.133], [1.708, 2.613, 10.466], [6.808, 0.916, 11.246], [5.053, 0.252, 14.761], [3.723, 4.808, 11.936], [6.456, 7.503, 5.775], [6.65, 0.355, 9.769], [9.772, 4.979, 10.081], [7.07, 8.876, 7.989], [1.42, 6.414, 10.563], [6.584, 4.095, 11.436], [6.409, 4.755, 9.998], [9.526, 4.632, 11.642], [5.434, 9.804, 13.542], [9.525, 10.06, 11.067], [3.097, 2.569, 8.166], [2.08, 8.963, 5.97], [1.762, 10.338, 6.8], [2.645, 7.499, 6.451], [8.332, 1.097, 7.45], [2.472, 10.2, 8.244], [7.482, 9.965, 5.629], [10.321, 6.966, 8.499], [3.07, 8.562, 10.637], [4.007, 6.961, 5.762], [0.536, 5.828, 9.432], [4.131, 8.927, 12.969], [2.395, 1.121, 6.045], [9.422, 10.043, 9.43], [4.134, 1.79, 10.514], [0.201, 0.15, 7.129], [9.241, 6.435, 7.378], [7.943, 5.784, 8.069], [0.199, 2.132, 10.574], [3.154, 8.936, 8.978], [9.677, 8.642, 11.842], [3.203, 2.841, 9.776], [5.884, 4.93, 5.477], [5.557, 4.192, 22.506], [5.56, 7.693, 22.5], [8.085, 0.699, 22.701], [0.394, 7.652, 20.409], [8.082, 7.697, 22.698], [4.301, 0.692, 24.084], [5.181, 0.766, 20.433], [9.55, 4.195, 24.096], [2.831, 7.689, 22.691], [4.172, 7.986, 18.626], [3.82, 0.684, 18.787], [0.31, 0.705, 22.502], [6.443, 4.274, 18.823], [1.493, 5.942, 20.901], [4.302, 4.19, 24.089], [7.587, 2.45, 18.866], [2.864, 9.453, 19.212], [5.591, 2.444, 24.464], [7.254, 2.404, 16.982], [0.306, 4.193, 22.513], [9.551, 7.696, 24.085], [7.86, 5.737, 19.081], [0.227, 4.377, 20.279], [3.151, 2.438, 24.518], [1.518, 9.433, 20.865], [6.612, 2.464, 20.794], [0.342, 9.447, 24.447], [6.942, 7.677, 18.882], [1.719, 9.443, 22.979], [0.309, 7.691, 22.502], [2.835, 0.696, 22.693], [3.152, 9.44, 24.505], [8.974, 3.882, 19.418], [0.147, 0.532, 20.302], [5.132, 4.134, 20.404], [9.131, 4.236, 15.24], [8.401, 5.95, 24.517], [9.554, 0.696, 24.087], [5.562, 0.703, 22.504], [1.715, 2.443, 22.992], [3.842, 4.002, 18.783], [5.59, 9.444, 24.451], [1.041, 2.452, 20.552], [6.967, 5.945, 22.989], [2.536, 2.38, 18.712], [8.082, 4.196, 22.71], [3.529, 5.906, 16.824], [3.152, 5.945, 24.515], [5.445, 7.726, 20.347], [6.969, 9.447, 22.988], [8.987, 1.03, 19.358], [4.238, 6.013, 20.295], [7.859, 9.653, 18.987], [4.02, 2.416, 20.67], [4.3, 7.69, 24.079], [1.714, 5.94, 22.992], [8.404, 9.446, 24.516], [2.949, 5.932, 18.633], [0.341, 5.947, 24.463], [6.967, 2.446, 22.994], [6.736, 9.428, 20.853], [6.467, 0.636, 18.88], [9.562, 6.229, 20.046], [2.467, 2.576, 16.843], [6.732, 5.956, 20.865], [1.334, 0.43, 18.754], [9.597, 9.152, 19.967], [1.343, 4.511, 18.673], [8.403, 2.445, 24.523], [5.59, 5.944, 24.456], [0.343, 2.442, 24.466], [2.831, 4.192, 22.707], [10.217, 5.649, 12.643], [6.51, 5.274, 15.548], [4.919, 3.531, 16.351], [1.552, 7.72, 18.743], [8.246, 9.547, 17.074], [3.541, 6.464, 12.137], [1.169, 4.601, 15.09], [8.461, 5.976, 17.175], [10.246, 7.91, 16.395], [7.795, 0.855, 15.277], [8.398, 6.804, 14.696], [4.178, 9.441, 20.72], [1.102, 7.333, 12.456], [7.786, 7.355, 12.723], [5.647, 7.574, 16.338], [3.09, 1.338, 12.645], [6.714, 8.883, 13.878]]}, "structure_after_r2SCAN": {"cell_angstrom": [10.5, 10.5, 30.0], "elements": "Si Si O O O O O Si O O Si O O O Si O O O Si O O Si Si O O O O Si O O O O Si O Si O Si O Si O O O O O Si O Si Si Si O O Si Si O O O O O O Si O O O O O Si O Si Si O Si O O O O Hf O Hf Hf Hf O O O O O O Hf Hf Hf O O O Hf Hf Hf O O O O O Hf O O O O Hf Hf O O Hf O Hf O O O Hf Hf O O O Hf Hf O O Hf O Hf Hf O Hf O Hf O O O O O O O O O O O O O O Ba O O O Ba O Ba Ba O O Eu Eu Ba Ba O", "tags": "00011101010000001100100100011011000111101101111110000000010110110001011022212212211211211212211211212222111122221212121212111122212211111111222211111111111111111", "positions_angstrom": [[7.484, 8.54, 6.441], [7.099, 0.85, 6.43], [1.597, 6.34, 6.099], [5.692, 0.412, 12.249], [5.343, 4.523, 12.332], [8.228, 0.344, 11.736], [4.735, 9.194, 9.108], [4.217, 7.881, 11.599], [6.748, 2.186, 5.563], [0.283, 0.63, 11.292], [2.865, 2.581, 6.566], [6.34, 3.605, 7.674], [8.898, 7.745, 6.488], [1.711, 3.65, 6.129], [1.023, 4.974, 6.74], [5.766, 0.5, 7.329], [2.901, 4.024, 13.067], [1.015, 7.386, 14.553], [5.43, 6.338, 6.205], [4.28, 2.982, 5.926], [6.904, 2.546, 11.376], [6.027, 9.98, 8.58], [9.657, 0.68, 8.26], [9.895, 3.01, 11.68], [5.428, 6.012, 7.82], [2.886, 7.628, 8.056], [1.308, 4.886, 8.342], [7.798, 5.472, 15.332], [3.564, 4.352, 10.38], [9.919, 5.189, 6.549], [5.76, 7.661, 11.287], [7.953, 4.876, 11.998], [6.574, 5.019, 8.457], [10.076, 2.051, 9.054], [5.82, 3.424, 6.133], [1.711, 2.638, 10.468], [6.788, 0.951, 11.214], [4.837, 0.278, 14.636], [3.74, 4.816, 11.951], [6.456, 7.503, 5.775], [6.663, 0.362, 9.75], [9.798, 4.989, 10.091], [7.07, 8.876, 7.989], [1.451, 6.422, 10.54], [6.607, 4.126, 11.433], [6.412, 4.771, 9.994], [9.566, 4.62, 11.649], [5.359, 9.854, 13.458], [9.512, 10.096, 11.044], [3.097, 2.569, 8.166], [2.08, 8.963, 5.97], [1.762, 10.338, 6.8], [2.645, 7.499, 6.451], [8.332, 1.097, 7.45], [2.472, 10.2, 8.244], [7.482, 9.965, 5.629], [10.321, 6.966, 8.499], [3.006, 8.576, 10.612], [4.007, 6.961, 5.762], [0.555, 5.832, 9.429], [4.084, 8.922, 12.901], [2.395, 1.121, 6.045], [9.414, 10.043, 9.416], [4.125, 1.783, 10.526], [0.201, 0.15, 7.129], [9.241, 6.435, 7.378], [7.943, 5.784, 8.069], [0.213, 2.14, 10.564], [3.154, 8.936, 8.978], [9.64, 8.664, 11.78], [3.213, 2.842, 9.78], [5.884, 4.93, 5.477], [5.036, 4.36, 22.064], [5.038, 7.861, 22.057], [7.564, 0.867, 22.258], [-0.11, 7.816, 19.998], [7.561, 7.865, 22.255], [3.78, 0.86, 23.641], [4.695, 0.893, 20.008], [9.029, 4.363, 23.653], [2.31, 7.857, 22.248], [3.679, 8.122, 18.245], [3.349, 0.794, 18.362], [-0.211, 0.873, 22.06], [5.94, 4.454, 18.444], [1.007, 6.11, 20.464], [3.781, 4.358, 23.646], [7.086, 2.628, 18.502], [2.374, 9.59, 18.804], [5.069, 2.612, 24.021], [6.711, 2.617, 16.639], [-0.215, 4.361, 22.07], [9.03, 7.864, 23.642], [7.38, 5.89, 18.712], [-0.255, 4.558, 19.815], [2.63, 2.606, 24.076], [1.018, 9.597, 20.442], [6.099, 2.632, 20.387], [-0.179, 9.615, 24.004], [6.477, 7.848, 18.459], [1.198, 9.611, 22.537], [-0.213, 7.859, 22.059], [2.314, 0.864, 22.25], [2.631, 9.608, 24.062], [8.469, 4.049, 19.05], [-0.338, 0.696, 19.866], [4.618, 4.286, 19.987], [8.65, 4.131, 15.055], [7.88, 6.118, 24.074], [9.033, 0.864, 23.644], [5.04, 0.871, 22.062], [1.194, 2.611, 22.55], [3.284, 4.169, 18.428], [5.069, 9.612, 24.008], [0.572, 2.628, 20.078], [6.446, 6.113, 22.546], [2.109, 2.458, 18.337], [7.561, 4.364, 22.267], [3.092, 6.032, 16.491], [2.631, 6.113, 24.072], [4.97, 7.886, 19.923], [6.448, 9.615, 22.545], [8.491, 1.217, 18.991], [3.763, 6.174, 19.904], [7.387, 9.845, 18.57], [3.531, 2.536, 20.223], [3.778, 7.858, 23.636], [1.193, 6.108, 22.549], [7.882, 9.614, 24.073], [2.461, 6.106, 18.275], [-0.18, 6.115, 24.02], [6.445, 2.614, 22.552], [6.23, 9.597, 20.429], [5.989, 0.809, 18.485], [9.068, 6.39, 19.679], [2.021, 2.678, 16.47], [6.238, 6.147, 20.453], [0.852, 0.572, 18.331], [9.13, 9.321, 19.506], [0.788, 4.791, 18.183], [7.882, 2.613, 24.08], [5.069, 6.112, 24.013], [-0.179, 2.61, 24.023], [2.31, 4.36, 22.264], [10.349, 5.554, 12.656], [6.178, 5.531, 15.215], [4.476, 3.788, 15.897], [1.069, 7.88, 18.354], [7.896, 9.839, 16.714], [3.534, 6.47, 12.142], [0.773, 4.701, 15.086], [8.134, 6.074, 16.882], [9.809, 8.117, 16.14], [7.686, 1.297, 14.97], [8.369, 6.738, 14.405], [3.678, 9.586, 20.304], [1.089, 7.418, 12.451], [7.669, 7.435, 12.506], [5.068, 7.746, 15.967], [3.035, 1.404, 12.715], [6.634, 8.937, 13.781]]}, "run_times": ["melt and quench of 2 cells with the learned potential PET-MAD, 64 runs (161 atoms): 1,944 to 5,264 s each on 4 vCPUs (AMD EPYC, Intel Xeon).", "r²SCAN relaxation in VASP, 128 runs (161 atoms): 1,142 to 6,429 s each on 16 vCPUs (AMD EPYC, Intel Xeon).", "HSE06 single point in VASP, 4 runs (161 atoms): 1,401 to 2,580 s each on 16 vCPUs (AMD EPYC)."]}